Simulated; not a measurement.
{"material": "amorphous Hf₅₅Nb₄₅ oxide", "nominal_atomic_percent": {"Hf": 17.05, "Nb": 13.95, "O": 68.99}, "how_its_cells_were_made": "The learned potential PET-MAD-S 1.6 cooled 6 melts of about 100 atoms (starting temperature 4300 to 4400 K) at 94 to 98 K/ps, with its pressure corrected to DFT's, to 45% of their starting temperature, and then to 300 K in a few ps. VASP, in r²SCAN+rVV10 without spin, then relaxed each glass's atoms and volume at 0 K. Springs kept the hot anions from pairing. So fast a quench leaves more disorder than a real glass has, and the composition may really crystallise or unmix.", "cell": "Number 4 of 6. One cell's values scatter about the glass's.", "atoms_in_the_cell": {"Hf": 17, "Nb": 14, "O": 69}, "structure": {"method": "A learned potential's quench, last relaxed in r²SCAN+rVV10 by our DFT code.", "cubic_cell_side_angstrom": 10.905, "positions_angstrom": {"Hf": [[1.69, 1.85, 7.95], [9.85, 4.32, 5.51], [7.82, 6.51, 0.39], [7.21, 2.86, 0.08], [2.18, 5.53, 6.95], [9.74, 3.63, 2.37], [8.14, 9.85, 7.49], [5.16, 7.44, 2.96], [10.21, 1.66, 10.68], [4.0, 1.37, 0.27], [5.25, 5.36, 5.47], [2.22, 5.22, 3.86], [7.37, 2.99, 7.34], [0.89, 0.31, 2.24], [9.48, 9.56, 10.68], [8.32, 6.59, 3.68], [9.96, 4.47, 9.3]], "Nb": [[4.3, 6.9, 10.28], [0.15, 6.61, 1.78], [5.84, 9.44, 9.65], [1.23, 6.95, 9.54], [0.29, 9.36, 7.65], [3.07, 1.79, 4.5], [3.9, 3.82, 9.49], [6.37, 2.32, 3.27], [9.58, 1.25, 5.46], [8.2, 6.59, 7.44], [5.41, 0.21, 6.26], [7.56, 9.99, 3.19], [10.6, 9.08, 4.31], [3.06, 8.3, 5.78]], "O": [[2.6, 3.7, 8.04], [8.95, 6.26, 5.7], [10.25, 2.63, 4.16], [3.89, 10.03, 6.41], [9.18, 5.69, 1.8], [2.85, 1.77, 6.3], [4.08, 6.91, 6.55], [10.06, 0.01, 3.81], [3.21, 3.57, 0.2], [5.67, 1.97, 6.92], [9.83, 10.45, 8.69], [5.43, 2.1, 1.65], [8.36, 2.84, 5.61], [2.65, 0.68, 1.45], [8.34, 9.96, 1.56], [2.92, 5.9, 9.05], [8.27, 0.97, 7.03], [9.7, 7.83, 0.75], [3.05, 1.58, 9.42], [2.45, 7.64, 10.73], [0.02, 1.81, 6.54], [5.14, 5.29, 9.63], [6.64, 4.92, 6.93], [1.46, 10.7, 7.96], [1.66, 7.79, 7.69], [9.52, 3.56, 0.25], [7.02, 4.78, 0.46], [5.87, 9.46, 2.9], [1.85, 0.52, 4.04], [4.9, 1.12, 4.39], [7.82, 2.83, 2.15], [1.95, 6.75, 5.22], [6.91, 7.84, 7.47], [5.19, 10.65, 10.87], [8.57, 8.7, 4.2], [5.93, 3.74, 4.3], [5.43, 2.62, 9.91], [1.86, 6.73, 2.38], [4.46, 6.77, 1.2], [8.62, 6.13, 9.35], [6.41, 6.76, 4.51], [6.8, 10.09, 5.66], [7.54, 0.9, 3.87], [0.08, 10.75, 0.35], [4.33, 8.5, 9.13], [4.17, 5.82, 3.67], [2.71, 3.24, 3.45], [0.91, 4.58, 5.57], [6.11, 10.49, 8.07], [3.77, 8.48, 4.14], [0.51, 5.51, 8.27], [8.07, 3.22, 9.18], [0.47, 4.82, 2.67], [10.35, 7.21, 3.6], [7.81, 9.32, 9.55], [8.73, 4.65, 3.89], [10.85, 2.0, 1.69], [6.21, 7.66, 10.5], [1.1, 9.1, 5.65], [0.16, 2.67, 9.13], [9.43, 8.09, 7.46], [8.39, 1.08, 10.76], [9.86, 10.13, 6.13], [3.47, 4.52, 5.74], [0.27, 5.79, 10.79], [0.67, 9.23, 2.74], [9.2, 4.43, 7.42], [7.09, 7.23, 2.15], [0.1, 8.5, 9.51]]}}, "density": {"method": "The volume that VASP's r²SCAN+rVV10 gave after the learned potential's quench.", "known_error": "It was 4% from the measured density (root mean square) in 45 oxide glasses and dense films.", "g_per_cm3": 6.96}, "thermal_conductivity": {"method": "Calculated by the harmonic theory of Allen and Feldman, in r²SCAN+rVV10 without spin, by our plane-wave PAW DFT code. That relaxed the cell's atoms again at its volume, to 0.003 eV/Å, and found its force constants by perturbation theory, at 500 eV and Γ. They were interpolated to 4×4×4 wavevectors, with the long-ranged forces of the Born charges. A mode's diffusivity sums its couplings to the others by the heat flux, and we gave that sum's delta function a Gaussian's standard deviation of 1.1 meV, which is four spacings of the lower half of the modes. The modes have Bose–Einstein statistics, and the structure is frozen at every temperature. Anharmonicity, the long free paths of sound waves, any electrons' heat and a film's interfaces are left out.", "known_error": "It usually reads low, and it failed its check on films. For about 55 bulk oxide glasses at room temperature, it gave a median 0.8 of the measured value, and 0.65 to 1.1 for eight in ten. About a quarter of those were measured as diffusivities, which we multiplied by our own heat capacities. For 19 oxide and nitride films the median was 0.8 too, but that range was 0.5 to 1.6, and it predicted the changes between one laboratory's films no better than assuming none. In–Zn and In–Ga–Zn oxides read 0.45 to 0.75, and no oxide of Hf or Zr could be checked. Other temperatures are nearly unchecked, and the cold values can be much lower still, as Si₃N₄'s was at 100 K.", "at_300_k_w_per_m_k": 0.787, "along_x_y_and_z_at_300_k_w_per_m_k": [0.724, 0.805, 0.832], "by_temperature_w_per_m_k": {"100 K": 0.394, "150 K": 0.541, "200 K": 0.648, "250 K": 0.728, "300 K": 0.787, "400 K": 0.863, "500 K": 0.906, "600 K": 0.933}}, "dielectric_response": {"method": "Perturbation theory in r²SCAN+rVV10 by our DFT code, on a shifted 2×2×2 mesh, with the ions' part from the harmonic modes at Γ. One soft mode can dominate that part in a cell.", "known_error": "These weren't themselves checked against measurements. In 356 oxide cells both constants were a median 2% above those of a method in VASP, whose static constant erred by about 25% against measured oxides. That one was 1.6 to 1.8 times too high for five of nine films with much La or Zr, and only 0.4 to 0.6 of the four highest measured constants, those of Nb₂O₅, SrTa₂O₆, LaLuO₃ and a bismuth borate.", "electronic_dielectric_constant": 4.49, "static_dielectric_constant": 19.9, "mean_born_charges_e": {"Hf": 5.26, "Nb": 5.58, "O": -2.43}}, "run_times": ["r²SCAN+rVV10 relaxation, perturbation theory with a field and Allen–Feldman sums in our DFT code (100 atoms): 876 s on 16 vCPUs (AMD EPYC)."]}